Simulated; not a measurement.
{"step": "SiOC(CH3)(CHC(CH3)(O))* → acac* + Si*", "abbreviations": {"acac": "acetylacetonate, C5H7O2"}, "face": "Ir(100)", "about": "Part of a network of reactions for the thermal atomic layer deposition of Ir on itself. The slab was cut from the crystal at rev-vdW-DF2's lattice (a = 3.859 Å), and is 7.7 Å thick, with its lowest 60% of atoms held. In rev-vdW-DF2 its surface energy is 22% above that of the lowest face that was tried, (111). In rev-vdW-DF2's tests of this slab with Cl, CO and an adatom, a finer k-mesh than the energies' moved an energy of adsorption by up to 0.009 eV (0.5%), a wider cell (where the site was the same) by 0.02 eV (0.9%), and more held layers by 0.06 eV (3.3%), where the percentages are of those energies' mean size. This face is as it was cut. A real clean Ir(100) takes on a denser, nearly hexagonal top layer, which many adsorbates undo, and which wasn't calculated.", "method": "Plane-wave PAW DFT in our DFT code. rev-vdW-DF2 made the structures and vibrations, from starts that learned potentials proposed, and r²SCAN+rVV10, optB88-vdW and RPBE are single points on those structures. optB88-vdW is close kin to rev-vdW-DF2, so their agreement shows little, and RPBE has no dispersion, so it binds large fragments too weakly. A star marks what is adsorbed. Each fragment is alone in its cell on a clean face, where a film that grows is crowded and rough. Energies are electronic, with no zero-point energy unless they say so. The slab is Ir80, with its lowest 48 atoms held, in a cell of 1.19 nm² by 25 Å, with a dipole correction. Its k-mesh is 2×2 shifted for structures and 3×3 shifted for energies, which are extrapolated from a Gaussian smearing of 0.2 eV. Each energy had a search for lower electronic states. rev-vdW-DF2's also tested for a magnet, and the other methods have spin only where it found one. Wavenumbers are with the slab held still, so by the reduced mass the stretch of a bond to one of its atoms is too low, by up to about half where that atom is much the lighter. Reactants and products are each at their lowest found, and apart, from runs that aren't among those timed here. Atoms count as bonded within 1.22 times the sum of their covalent radii plus 0.1 Å, and hollows of different stacking aren't told apart.", "search": "The learned potential PET-MAD began 18 scans and 40 guesses with the bonds half made, and refined the lowest, which it also tried at 24 other places. Another learned potential climbed from 32 copies of the lowest tops. DFT tried 3 of the lowest paths, and a lower one may exist. Moves between sites and conformers are taken to be faster than the step. One calculator jumped between all these structures, which is the likely cause of any warning on its trajectory's energy.", "known_errors": ["Against 15 barriers of small molecules on Ru, Rh, Ir and NiAl, derived from measurements (three are those of functionals that match molecular beams, one of them RPBE), the mean absolute error was 0.41 eV (46% of the mean size) in rev-vdW-DF2, 0.50 (55%) in r²SCAN+rVV10, 0.35 (39%) in optB88-vdW and 0.16 (18%) in RPBE. On average rev-vdW-DF2 put the 7 from the gas 0.56 eV (77%) too low, the 5 splittings on the surface 0.29 eV (31%) too low and the 3 recombinations 0.28 eV (22%) too high. In rev-vdW-DF2, 29 differences between them of over 0.2 eV (0.87 on average) were 58% off, and 86% had the right sign. So rev-vdW-DF2 missed our pass mark (0.2 eV and 25%, with differences under 50% off and 85% right in sign). RPBE met it. Trends between faces are barely tested. No measured case had a halogen, a precursor or a large ligand, or was on Mo or a silicide.", "A random 162 steps were searched again on PET-MAD alone, about three times as hard and from another seed. In rev-vdW-DF2 its top was over 0.1 eV lower (about 14% of a typical barrier) in 24, and that much higher in 11. Only 10 of the lower ones were converged saddles that lead to the products, and those were at most 0.5 eV lower.", "As a test of the program alone, VASP made r²SCAN+rVV10 single points on the same structures for 1099 steps of smaller fragments without spin. Its barriers differed from our DFT code's by a mean 0.004 eV (0.6% of their mean size), and by at most 0.03."], "outcome": "The top is a saddle that was converged on DFT's forces, with a negative curvature along its mode. DFT relaxations from its two sides gave the structures before and after it. Those could stop at 0.05 eV/Å, so either may be a shelf and no true minimum.", "top_above_the_reactants_eV": {"rev-vdW-DF2": 0.5, "r²SCAN+rVV10": 0.57, "optB88-vdW": 0.46, "RPBE": 0.69, "range": "0.23 eV, 41% of their mean size (0.11 eV without RPBE)"}, "reaction_energy_eV": {"rev-vdW-DF2": -0.27, "r²SCAN+rVV10": -0.32, "optB88-vdW": -0.26, "RPBE": -0.05, "range": "0.27 eV, 120% of their mean size (0.06 eV without RPBE)", "signs": "agree"}, "rates": {"about": "By transition-state theory, at kT/h over the highest in free energy of the top and the two sides, with no tunnelling, diffusion or count of equivalent paths. Where two fragments meet, a constant is per site, and is to be multiplied by both coverages. The adsorbate's atoms vibrate harmonically on a rigid slab, with imaginary modes and those under 50 cm⁻¹ raised to that, which understates the entropy of what is loosely bound.", "°C": [200, 300, 400], "forward": {"rev-vdW-DF2_zero_point_change_to_the_top_eV": 0.02, "rev-vdW-DF2_prefactor_over_the_top_at_300_°C_per_s": "4.0e+12", "log10_rate_constant_per_s": {"rev-vdW-DF2": [7.0, 8.0, 8.7], "r²SCAN+rVV10": [6.3, 7.4, 8.2], "optB88-vdW": [7.5, 8.4, 9.0], "RPBE": [5.0, 6.4, 7.3], "range": [2.5, 2.0, 1.7], "range_without_RPBE": [1.2, 1.0, 0.8]}}, "backward": {"rev-vdW-DF2_zero_point_change_to_the_top_eV": 0.0, "rev-vdW-DF2_prefactor_over_the_top_at_300_°C_per_s": "6.7e+12", "log10_rate_constant_per_s": {"rev-vdW-DF2": [4.6, 6.0, 7.1], "r²SCAN+rVV10": [3.4, 5.0, 6.2], "optB88-vdW": [5.1, 6.5, 7.5], "RPBE": [4.9, 6.3, 7.3], "range": [1.7, 1.5, 1.3], "range_without_RPBE": [1.7, 1.5, 1.3]}}}, "in_rev-vdW-DF2": {"apart": {"SiOC(CH3)(CHC(CH3)(O))*": "C to 1 Ir (×2); O to 1 Ir; Si to 4 Ir", "acac*": "C to 1 Ir (×2); O to 1 Ir (×2); C to 2 Ir", "Si*": "Si to 4 Ir"}, "along_the_path": {"before": {"eV_against_the_top_on_the_structures_mesh": -0.17, "parting_O14–Si15_Å": 1.72, "bonded": "C to 1 Ir; O to 2 Ir; Si to 4 Ir"}, "top": {"eV_against_the_top_on_the_structures_mesh": 0.0, "parting_O14–Si15_Å": 2.35, "bonded": "C to 1 Ir (×2); O to 2 Ir; Si to 4 Ir"}, "after": {"eV_against_the_top_on_the_structures_mesh": -0.07, "parting_O14–Si15_Å": 3.12, "bonded": "C to 1 Ir (×2); O to 2 Ir; Si to 4 Ir"}}, "at_the_top": {"bonds_to_the_slab_Å": {"C5–Ir(s)": [2.2], "O6–Ir(s)": [2.1, 2.13], "C7–Ir(s)": [2.2], "Si15–Ir(s)": [2.35, 2.37, 2.44, 2.47]}, "own_bonds_Å": {"C1–C5": 1.52, "C5–O6": 1.43, "C5–C7": 1.5, "C7–C9": 1.49, "C9–C10": 1.5, "C9–O14": 1.25}, "bader_charge_e": 0.36, "bader_charges_e": {"C1": 0.03, "C5": 0.35, "O6": -0.92, "C7": -0.13, "C9": 0.86, "C10": 0.0, "O14": -1.14, "Si15": 1.07}, "work_function_eV": {"clean": 5.81, "with_it": 4.96}, "d_band_centre_of_the_bonded_atoms_when_clean_eV": -2.02, "largest_move_of_a_slab_atom_Å": 0.2, "wavenumbers_cm-1": "63i 85 117 148 163 168 210 213 243 261 296 309 320 356 423 436 522 545 597 619 765 829 901 923 964 995 1015 1047 1133 1162 1284 1332 1345 1399 1418 1420 1423 1495 2924 2930 2934 3005 3006 3048 3065", "structure_Å": "C1 0.00 0.00 3.11; H2 0.67 -0.82 2.80; H3 -0.93 -0.43 3.50; H4 0.49 0.57 3.92; C5 -0.24 0.96 1.94; O6 1.07 1.40 1.56; C7 -1.17 2.11 2.14; H8 -0.70 3.00 2.60; C9 -2.46 1.79 2.82; C10 -3.19 2.94 3.46; H11 -2.93 2.95 4.54; H12 -2.91 3.91 3.03; H13 -4.27 2.78 3.38; O14 -2.93 0.64 2.96; Si15 -2.74 -1.14 1.43; Ir(s) -1.22 0.14 0.15; Ir(s) 1.37 2.90 0.07; Ir(s) 1.44 0.03 0.02; Ir(s) -1.40 2.85 0.08; Ir(s) -4.11 -2.63 0.07; Ir(s) -4.11 0.14 0.01; Ir(s) -1.33 -2.63 0.08"}}, "run_times": ["a search for a fragment's poses with the learned potential PET-MAD (95 atoms): 914 s on 16 vCPUs (Intel Xeon).", "a search for a step's saddles with the learned potential PET-MAD (95 atoms): 3,789 s on 16 vCPUs (Intel Xeon).", "rev-vdW-DF2 search for a saddle and its ends in our DFT code, with the learned potential PET-MAD choosing the steps (95 atoms): 1,048 s on 16 vCPUs (AMD EPYC).", "rev-vdW-DF2 relaxation of a slab in our DFT code (80 atoms): 58 s on 16 vCPUs (Intel Xeon).", "rev-vdW-DF2 single point on a slab in our DFT code, with a search for lower electronic states, 3 runs (80 to 95 atoms): 29 to 1,142 s each on 16 vCPUs (AMD EPYC, Intel Xeon).", "r²SCAN+rVV10 single point on a slab in our DFT code, with a search for lower electronic states, 2 runs (80 to 95 atoms): 193 to 211 s each on 16 vCPUs (AMD EPYC).", "optB88-vdW single point on a slab in our DFT code, with a search for lower electronic states, 2 runs (80 to 95 atoms): 49 to 239 s each on 16 vCPUs (AMD EPYC, Intel Xeon).", "RPBE single point on a slab in our DFT code, with a search for lower electronic states, 2 runs (80 to 95 atoms): 56 to 96 s each on 16 vCPUs (AMD EPYC, Intel Xeon).", "searches for saddles and their ends with a learned potential, and not DFT (95 atoms): 9 s on one shared H100.", "rev-vdW-DF2 force constants of an adsorbate by finite differences in our DFT code, 3 runs (95 atoms): 550 to 999 s each on 16 vCPUs (AMD EPYC, Intel Xeon)."]}